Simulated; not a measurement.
{"subject": "A step of wet etching: the Si–O bond of Si(OH)₃–OB(OH)₃⁻, attacked in water by OH⁻ with N(CH₃)₄⁺, with 3 further water molecules", "context": "The cluster is a free molecule that stands for one site of borosilicate glass, with no lattice to hold it. The etchant is met in concentrated TMAH. Clusters and etchants are crossed systematically, so this needn't be a workable etch, and one step's rate isn't a film's etch rate.", "cluster_smiles": "O[B-](O)(O)[O:2][Si:1](O)(O)O", "etchant_smiles": "[OH-:3].C[N+](C)(C)C", "numbered_atoms": "1 is the centre, 2 leaves it, and 3 or an atom like it attacks. Protons on N, O, S and halogens are free to move, so the names are of the starting forms.", "total_charge": -1, "method": {"search": "A learned potential (OrbMol-v2), with a correction for the solvent that we fitted to DFT, searched at random for the complexes, intermediates and saddles, with protons passing directly or by way of the other molecules. It kept only paths on which the named etchant breaks the named bond, though a water may bind the centre too, and which leave the cluster's other bonds whole. So an attack by another of the molecules, on another bond or on a capping group may be faster. Most of that search ran on a quicker network that we taught to copy the potential, which then refined the lowest. All structures are closed shells, so no path by way of radicals, or of the solid's own electrons and holes, was searched.", "structures_and_vibrations": "B3LYP-D4 in PySCF, in a C-PCM continuum of water with SMD's radii (but at least 2 Å for metals), then converged the lowest candidates, followed each saddle downhill to both its ends by relaxations in short steps, and gave the vibrations, by differences of its forces. Its basis is def2-SVP on H to F, and def2-TZVP on heavier atoms without the main groups' f functions, with diffuse functions on N, chalcogens and halogens. Every structure, vibration and energy here is from DFT or beyond. ", "energies": "Final energies are single points by PySCF, in the def2-TZVPD basis with density fitting, in SMD's continuum of water at 25 °C, with SMD18's radii for Br and I and at least 2 Å for each metal. Elements past Kr have def2's scalar-relativistic core potentials, and there is no other relativity, no spin–orbit coupling and no counterpoise correction. The second continuum is C-PCM, with 1.2 times the van der Waals radii (1.32 Å for H, and at least 2.4 Å for metals) and no surface tensions. The values in a vacuum are on the same structures. There most ions with two or more negative charges don't bind their last electrons, which only the basis holds in. CCSD(T) is a composite estimate of its basis limit in a vacuum, with ωB97M-V's solvation energy added: Hartree–Fock in quadruple zeta, MP2's correlation extrapolated from triple and quadruple zeta (both by PySCF), and Psi4's DLPNO-CCSD(T) less its local MP2 in triple zeta, with its normal cut-offs, but for a tight one on pairs and looser ones on triples. The bases are jun-cc-pV(n+d)Z for H, B to F and Al to Cl, cc-pwCVnZ for the d block, and aug-cc-pwCVnZ less its highest diffuse shell for the heavier p block, with core potentials from Cu on. The d block's outer cores and the heavier p block's d shells are correlated, and other cores are frozen. On 14 small reactions of ours, the local approximation was 0.014 eV (0.6% of their mean size) from canonical CCSD(T) on average, and at most 0.04 eV (3%), and bound every complex a little too weakly.", "charges_and_bond_orders": "Charges, Wiberg's bond orders (both in intrinsic atomic orbitals) and frontier levels are ωB97M-V's in SMD. Atoms are numbered by their lines in that point's own structure, and angles are in degrees.", "free_energies": "A free energy adds to each method's energy the zero-point and thermal terms of a rigid rotor and harmonic oscillator, with Grimme's free-rotor entropy for soft modes, at 1 mol/L. Each state is the lowest arrangement that was found for it, with no symmetry number or entropy of conformers, so values are for one bond. Changes of conformer and of hydrogen bonds, the moves of protons away from an intermediate's centre or within the reactants' and products' complexes, and a metal's uptake of water are all taken to be fast.", "barriers_and_rates": "The barrier is the largest rise in free energy along the path, from the separate reactants, their complex, or any intermediate that is reached before that rise's top. B3LYP-D4, with estimated thermal terms, judges which minima off the path are so reached. But where such a minimum seemed deep enough to raise the barrier, and its way in lay within about 30 kJ/mol of that top, ωB97M-V at 25 °C settles it for all methods. Every method's barrier is along the path that is lowest by ωB97M-V, which needn't be its own lowest. Rates are Eyring's, with no tunnelling or recrossing. The continuum is that of pure water at 25 °C at every temperature, which is a rough stand-in for a hot or concentrated bath, and its own entropy is counted in the energy. Bringing molecules together costs a gas's entropy here, so a barrier from the separate reactants probably grows too fast with temperature, by roughly 15 kJ/mol in 100 K, and these rates give no reliable activation energy."}, "known_errors": "These calculations missed their check against measurements, in every method. On 31 measured rates of molecules in water, ωB97M-V's barriers are 13 kJ/mol (17%) off on average, which is over a hundredfold in rate. It orders 49 of 53 clearly different pairs of molecules' rates rightly, but its differences are about as far off as the measured ones are large. Against 19 etch rates of Si, Ge and their compounds, each taken as one site's barrier, it's 27 kJ/mol (30%) off, and orders only 16 of 21 clear pairs rightly, so it doesn't predict selectivities. Its 22 activation energies are 30 kJ/mol (51%) too low on average. No molecule tested an oxidation, fluoride's attack on Si, or any bond of Si or Ge but Si–O, and nothing tested HfO₂, ZrO₂, a low-k film or any III–V compound but AlN. For Si–O bonds, ωB97M-V's barriers are 13 kJ/mol (19%) too high on average for four methylsiloxanes with H₃O⁺ and OH⁻, but 30 (30%) too low against six etch rates of silica. Water's own path also runs in such a bath, so a barrier above water's doesn't mean that this etchant slows the step. In our own tests, three new searches in place of the one, with an earlier and less thorough way of following them up, moved 102 barriers by 4 kJ/mol (6%) on average, 13 of them by over 10, and by at most 26. Converging and vibrating the structures again in a triple-zeta basis on every atom moved 21 smaller cases' barriers by 1.2 kJ/mol (1.4%) on average, and by at most 4. The forces leave out the grid's response. Adding it, on a finer grid, moved 34 structures' free energies by 0.3 kJ/mol on average (0.4% of a typical barrier), and by at most 3.", "separate_reactants": {"about": "The zero of every level is the cluster alone at 1 mol/L, and the etchant together with its waters at 1 mol/L, each in the continuum. That leaves out the coming together of C₄H₁₂N⁺ and OH⁻ from a dilute bath, whose free energy is +6 kJ/mol by ωB97M-V at 1 mol/L, from three waters round each.", "cluster": {"centre": "Si6", "centre's_charge": 1.94, "centre's_neighbours": [{"atoms": "Si6–O5", "group": "O(B), which leaves", "length_ang": 1.614, "bond_order": 0.78, "charge": -0.95, "hydrogen_bonds_accepted": 0}, {"atoms": "Si6–O7", "group": "OH", "length_ang": 1.648, "bond_order": 0.73, "charge": -0.95, "hydrogen_bonds_accepted": 0, "angle_from_the_leaving_atom": 108}, {"atoms": "Si6–O8", "group": "OH", "length_ang": 1.643, "bond_order": 0.74, "charge": -0.92, "hydrogen_bonds_accepted": 0, "angle_from_the_leaving_atom": 112}, {"atoms": "Si6–O9", "group": "OH", "length_ang": 1.647, "bond_order": 0.72, "charge": -0.92, "hydrogen_bonds_accepted": 0, "angle_from_the_leaving_atom": 114}], "highest_filled_eV": -10.25, "lowest_empty_eV": 0.654}, "etchant_with_its_waters": {"molecules": "C₄H₁₂N⁺ + OH⁻ + 3 H₂O", "highest_filled_eV": -9.823}}, "mechanism": "associative: the centre takes a new group, and the bond breaks afterwards", "lowest_path_found": [{"point": "the reactants' complex", "molecules": "BSiH₅O₇²⁻ + C₄H₁₂N⁺ + 4 H₂O", "free_energy_at_25_C_kJ_per_mol": {"ωB97M-V": -15.6, "PBE0-D3(BJ)": -14.5, "r²SCAN-D4": -18.8, "LC-ωPBE-D3(BJ)": -10.8, "ωB97M-V in C-PCM": -21.7}, "energy_without_thermal_terms_by_ωB97M-V_kJ_per_mol": -84.0, "centre": "Si6", "centre's_charge": 1.86, "centre's_neighbours": [{"atoms": "Si6–O5", "group": "O(B), which leaves", "length_ang": 1.632, "bond_order": 0.73, "charge": -0.93, "hydrogen_bonds_accepted": 0}, {"atoms": "Si6–O7", "group": "OH", "length_ang": 1.671, "bond_order": 0.69, "charge": -0.95, "hydrogen_bonds_accepted": 0, "angle_from_the_leaving_atom": 106}, {"atoms": "Si6–O8", "group": "OH", "length_ang": 1.656, "bond_order": 0.72, "charge": -0.95, "hydrogen_bonds_accepted": 0, "angle_from_the_leaving_atom": 108}, {"atoms": "Si6–O9", "group": "O", "length_ang": 1.601, "bond_order": 0.89, "charge": -1.04, "hydrogen_bonds_accepted": 3, "angle_from_the_leaving_atom": 114}]}, {"point": "saddle 1", "what": "Between the two ends of its descents, Si6–O10 forms and H22 moves from O10 to O7.", "unstable_mode_per_cm": "245i", "that_mode_mostly_changes": ["Si6–O10"], "free_energy_at_25_C_kJ_per_mol": {"ωB97M-V": 48.5, "PBE0-D3(BJ)": 59.2, "r²SCAN-D4": 49.9, "LC-ωPBE-D3(BJ)": 59.6, "ωB97M-V in C-PCM": 36.7}, "energy_without_thermal_terms_by_ωB97M-V_kJ_per_mol": -31.3, "centre": "Si6", "centre's_charge": 1.86, "centre's_neighbours": [{"atoms": "Si6–O5", "group": "O(B), which leaves", "length_ang": 1.61, "bond_order": 0.76, "charge": -0.91, "hydrogen_bonds_accepted": 0}, {"atoms": "Si6–O7", "group": "OH", "length_ang": 1.672, "bond_order": 0.7, "charge": -0.9, "hydrogen_bonds_accepted": 1, "angle_from_the_leaving_atom": 121}, {"atoms": "Si6–O8", "group": "OH", "length_ang": 1.703, "bond_order": 0.62, "charge": -0.9, "hydrogen_bonds_accepted": 1, "angle_from_the_leaving_atom": 98}, {"atoms": "Si6–O9", "group": "OH", "length_ang": 1.665, "bond_order": 0.72, "charge": -0.92, "hydrogen_bonds_accepted": 0, "angle_from_the_leaving_atom": 117}, {"atoms": "Si6–O10", "group": "OH", "length_ang": 2.311, "bond_order": 0.24, "charge": -0.94, "hydrogen_bonds_accepted": 2, "angle_from_the_leaving_atom": 85}], "other_imaginary_modes_counted_as_real_per_cm": ["16i"]}, {"point": "intermediate 1", "what": "an adduct", "molecules": "BSiH₇O₈²⁻ + C₄H₁₂N⁺ + 3 H₂O", "free_energy_at_25_C_kJ_per_mol": {"ωB97M-V": 28.0, "PBE0-D3(BJ)": 39.6, "r²SCAN-D4": 30.9, "LC-ωPBE-D3(BJ)": 37.3, "ωB97M-V in C-PCM": 17.5}, "energy_without_thermal_terms_by_ωB97M-V_kJ_per_mol": -59.5, "centre": "Si6", "centre's_charge": 1.84, "centre's_neighbours": [{"atoms": "Si6–O5", "group": "O(B), which leaves", "length_ang": 1.642, "bond_order": 0.71, "charge": -0.91, "hydrogen_bonds_accepted": 0}, {"atoms": "Si6–O7", "group": "OH", "length_ang": 1.717, "bond_order": 0.64, "charge": -0.9, "hydrogen_bonds_accepted": 1, "angle_from_the_leaving_atom": 122}, {"atoms": "Si6–O8", "group": "OH", "length_ang": 1.787, "bond_order": 0.54, "charge": -0.91, "hydrogen_bonds_accepted": 1, "angle_from_the_leaving_atom": 90}, {"atoms": "Si6–O9", "group": "OH", "length_ang": 1.7, "bond_order": 0.68, "charge": -0.93, "hydrogen_bonds_accepted": 0, "angle_from_the_leaving_atom": 120}, {"atoms": "Si6–O10", "group": "OH", "length_ang": 1.812, "bond_order": 0.51, "charge": -0.89, "hydrogen_bonds_accepted": 2, "angle_from_the_leaving_atom": 91}]}, {"point": "saddle 2", "what": "Between the two ends of its descents, Si6–O5 breaks and H23 moves from O10 to O5.", "unstable_mode_per_cm": "610i", "that_mode_mostly_changes": ["O10–H23", "O5–H23"], "free_energy_at_25_C_kJ_per_mol": {"ωB97M-V": 43.6, "PBE0-D3(BJ)": 46.6, "r²SCAN-D4": 37.1, "LC-ωPBE-D3(BJ)": 48.1, "ωB97M-V in C-PCM": 34.0}, "energy_without_thermal_terms_by_ωB97M-V_kJ_per_mol": -30.8, "centre": "Si6", "centre's_charge": 1.84, "centre's_neighbours": [{"atoms": "Si6–O5", "group": "OH(B), which leaves", "length_ang": 1.901, "bond_order": 0.43, "charge": -0.81, "hydrogen_bonds_accepted": 0}, {"atoms": "Si6–O7", "group": "OH", "length_ang": 1.75, "bond_order": 0.58, "charge": -0.97, "hydrogen_bonds_accepted": 0, "angle_from_the_leaving_atom": 176}, {"atoms": "Si6–O8", "group": "OH", "length_ang": 1.686, "bond_order": 0.69, "charge": -0.95, "hydrogen_bonds_accepted": 0, "angle_from_the_leaving_atom": 90}, {"atoms": "Si6–O9", "group": "OH", "length_ang": 1.68, "bond_order": 0.7, "charge": -0.95, "hydrogen_bonds_accepted": 0, "angle_from_the_leaving_atom": 88}, {"atoms": "Si6–O18", "group": "OH", "length_ang": 1.686, "bond_order": 0.68, "charge": -0.96, "hydrogen_bonds_accepted": 0, "angle_from_the_leaving_atom": 89}], "other_changing_bonds": [{"atoms": "O5–H23", "length_ang": 1.153, "bond_order": 0.47}, {"atoms": "O10–H23", "length_ang": 1.271, "bond_order": 0.38}]}, {"point": "the products' complex", "molecules": "BH₄O₄⁻ + SiH₃O₄⁻ + C₄H₁₂N⁺ + 3 H₂O", "free_energy_at_25_C_kJ_per_mol": {"ωB97M-V": -5.9, "PBE0-D3(BJ)": -6.7, "r²SCAN-D4": -13.1, "LC-ωPBE-D3(BJ)": 2.1, "ωB97M-V in C-PCM": -13.0}, "energy_without_thermal_terms_by_ωB97M-V_kJ_per_mol": -85.9, "centre": "Si6", "centre's_charge": 1.85, "centre's_neighbours": [{"atoms": "Si6–O5", "group": "OH(B), which leaves", "length_ang": 3.931, "bond_order": 0, "charge": -0.79, "hydrogen_bonds_accepted": 1}, {"atoms": "Si6–O7", "group": "OH", "length_ang": 1.657, "bond_order": 0.71, "charge": -0.96, "hydrogen_bonds_accepted": 0}, {"atoms": "Si6–O8", "group": "OH", "length_ang": 1.659, "bond_order": 0.7, "charge": -0.96, "hydrogen_bonds_accepted": 0}, {"atoms": "Si6–O9", "group": "O", "length_ang": 1.588, "bond_order": 0.97, "charge": -1.11, "hydrogen_bonds_accepted": 2}, {"atoms": "Si6–O17", "group": "OH", "length_ang": 1.669, "bond_order": 0.69, "charge": -0.94, "hydrogen_bonds_accepted": 0}]}], "barrier": {"at_25_C_kJ_per_mol": {"ωB97M-V": 64.0, "PBE0-D3(BJ)": 73.7, "r²SCAN-D4": 68.7, "LC-ωPBE-D3(BJ)": 70.4, "ωB97M-V in C-PCM": 58.4}, "range_over_the_methods_kJ_per_mol": 15.3, "that_range_as_percent_of_ωB97M-V's_barrier": 24, "by_ωB97M-V_it_runs": "from the reactants' complex to saddle 1", "its_parts_by_ωB97M-V_kJ_per_mol": {"energy_in_a_vacuum": 52.5, "the_continuum": 0.1, "zero_point_energy": 3.8, "thermal_enthalpy": -4.9, "minus_T_times_entropy": 12.5}, "the_same_rise_by_the_structures'_B3LYP-D4_kJ_per_mol": 79.5}, "rates": [{"celsius": 25, "barrier_by_ωB97M-V_kJ_per_mol": 64.0, "log10_of_the_rate_per_second_with_1_mol_per_L_of_etchant_with_its_parts_together": {"ωB97M-V": 1.6, "PBE0-D3(BJ)": -0.1, "r²SCAN-D4": 0.8, "LC-ωPBE-D3(BJ)": 0.5, "ωB97M-V in C-PCM": 2.6}}, {"celsius": 80, "barrier_by_ωB97M-V_kJ_per_mol": 65.6, "log10_of_the_rate_per_second_with_1_mol_per_L_of_etchant_with_its_parts_together": {"ωB97M-V": 3.2, "PBE0-D3(BJ)": 1.7, "r²SCAN-D4": 2.5, "LC-ωPBE-D3(BJ)": 2.2, "ωB97M-V in C-PCM": 4.0}}], "net_reaction": {"about": "That bond's reaction with the neutral reagent, between separate molecules in the continuum with no explicit water, each at 1 mol/L but for water, which is pure. Against eight measured equilibria, ωB97M-V's net reactions are 28 kJ/mol (109%) too favourable for the four in which HF replaces a borate's OH, and 6 (47%) off on average for the rest.", "smiles": "O + O[B-](O)(O)O[Si](O)(O)O >> O[B-](O)(O)O + O[Si](O)(O)O", "free_energy_at_25_C_kJ_per_mol": {"ωB97M-V": 11.2, "PBE0-D3(BJ)": 10.7, "r²SCAN-D4": 12.0, "LC-ωPBE-D3(BJ)": 10.7, "CCSD(T)": 11.0, "ωB97M-V in C-PCM": 19.7}, "energy_without_thermal_terms_by_ωB97M-V_kJ_per_mol": 32.0}, "starts_in_the_search": 8763, "series": ["Si(OH)₃ bound to a glass's dopant through O, in which what changes is the group that leaves", "Si(OH)₃–OB(OH)₃⁻ with each etchant"], "structures_ang": {"the separate cluster": ["O 0.660 1.248 1.490", "B -0.306 0.171 1.247", "O -1.545 0.783 0.691", "O -0.539 -0.553 2.501", "O 0.184 -0.794 0.209", "Si 0.475 -0.448 -1.340", "O -0.612 0.690 -1.827", "O 0.408 -1.780 -2.300", "O 2.016 0.052 -1.638", "H 1.458 0.896 1.908", "H -1.823 1.538 1.226", "H -1.114 -1.315 2.348", "H -1.157 0.959 -1.045", "H -0.431 -2.262 -2.340", "H 2.328 0.815 -1.130"], "the reactants' complex": ["O -2.391 -1.864 0.568", "B -2.772 -0.873 -0.471", "O -3.200 -1.628 -1.676", "O -3.861 -0.050 0.093", "O -1.644 -0.010 -0.855", "Si -0.561 -0.066 -2.075", "O -1.408 -0.563 -3.428", "O -0.103 1.489 -2.413", "O 0.702 -1.006 -1.781", "O 2.470 2.276 -1.798", "C 1.079 1.284 3.631", "N 0.378 1.010 2.336", "C 0.873 1.960 1.288", "C -1.099 1.192 2.519", "C 0.658 -0.398 1.901", "O 3.000 -0.216 -0.893", "O -0.088 -3.136 -0.319", "O 1.781 -2.353 -3.778", "H -2.148 -1.407 1.385", "H -4.032 -2.094 -1.520", "H -4.037 0.701 -0.489", "H -2.205 -1.052 -3.132", "H 0.822 1.760 -2.207", "H 2.982 2.451 -2.602", "H 2.790 1.392 -1.474", "H 0.858 2.314 3.935", "H 0.711 0.576 4.382", "H 2.156 1.153 3.478", "H 0.671 2.984 1.623", "H 1.950 1.804 1.158", "H 0.345 1.754 0.352", "H -1.285 2.227 2.830", "H -1.596 0.981 1.566", "H -1.441 0.493 3.291", "H 0.159 -0.569 0.943", "H 0.268 -1.081 2.664", "H 1.742 -0.519 1.794", "H 1.053 -2.695 -4.316", "H 3.656 -0.694 -1.420", "H -0.923 -2.762 0.048", "H 0.259 -2.381 -0.869", "H 1.332 -1.839 -3.038", "H 2.097 -0.546 -1.226"], "saddle 1": ["O -2.514 2.127 -0.564", "B -1.790 1.148 0.258", "O -1.664 1.627 1.657", "O -2.555 -0.135 0.220", "O -0.420 0.931 -0.223", "Si 0.646 1.538 -1.265", "O 0.628 3.162 -1.667", "O 1.977 1.615 -0.205", "O 1.301 0.490 -2.380", "O -1.116 1.492 -2.758", "C 2.363 -1.815 0.653", "N 1.060 -2.483 0.978", "C 1.317 -3.889 1.423", "C 0.374 -1.727 2.076", "C 0.188 -2.493 -0.243", "O -2.298 -0.860 -2.463", "O -1.384 4.556 -0.039", "O 0.929 2.332 2.302", "H -2.181 2.011 -1.491", "H -2.525 1.830 2.045", "H -2.112 -0.795 0.770", "H -0.048 3.341 -2.339", "H 2.776 2.028 -0.560", "H 0.645 0.315 -3.074", "H -0.978 1.898 -3.626", "H 2.161 -0.786 0.339", "H 2.846 -2.376 -0.156", "H 2.990 -1.825 1.552", "H 1.955 -3.862 2.314", "H 0.356 -4.362 1.657", "H 1.819 -4.426 0.610", "H -0.577 -2.226 2.299", "H 1.024 -1.731 2.959", "H 0.195 -0.702 1.734", "H 0.010 -1.458 -0.549", "H -0.759 -2.983 0.012", "H 0.706 -3.048 -1.034", "H -1.840 0.003 -2.693", "H -2.454 -0.741 -1.498", "H -1.877 3.704 -0.179", "H -0.521 4.350 -0.440", "H 1.369 2.101 1.455", "H -0.019 2.123 2.131"], "intermediate 1": ["O -2.672 2.061 -0.511", "B -1.879 1.118 0.305", "O -1.780 1.618 1.702", "O -2.607 -0.194 0.276", "O -0.516 0.957 -0.172", "Si 0.466 1.531 -1.356", "O 0.653 3.210 -1.658", "O 1.826 1.552 -0.197", "O 1.341 0.449 -2.332", "O -0.907 1.545 -2.539", "C 2.341 -1.797 0.584", "N 1.055 -2.485 0.930", "C 1.336 -3.896 1.346", "C 0.389 -1.755 2.058", "C 0.153 -2.484 -0.268", "O -2.333 -0.804 -2.416", "O -1.522 4.555 -0.450", "O 0.830 2.482 2.188", "H -2.326 1.977 -1.423", "H -2.651 1.784 2.085", "H -2.120 -0.848 0.796", "H 1.400 3.578 -1.165", "H 2.688 1.732 -0.593", "H 0.845 0.200 -3.125", "H -0.740 2.073 -3.331", "H 2.118 -0.765 0.290", "H 2.811 -2.341 -0.245", "H 2.991 -1.814 1.467", "H 1.998 -3.877 2.220", "H 0.386 -4.383 1.596", "H 1.822 -4.414 0.510", "H -0.552 -2.265 2.295", "H 1.060 -1.767 2.924", "H 0.193 -0.726 1.737", "H -0.041 -1.446 -0.552", "H -0.783 -2.987 0.001", "H 0.656 -3.021 -1.081", "H -1.807 0.008 -2.611", "H -2.496 -0.705 -1.447", "H -2.045 3.721 -0.361", "H -0.716 4.228 -0.905", "H 1.249 2.171 1.349", "H -0.114 2.227 2.079"], "saddle 2": ["O -3.004 -0.481 -0.298", "B -2.481 -1.391 0.736", "O -2.640 -0.758 2.060", "O -3.236 -2.675 0.668", "O -1.050 -1.616 0.445", "Si -0.293 -2.445 -1.089", "O 0.523 -3.175 -2.454", "O -1.181 -3.840 -0.759", "O 1.218 -2.165 -0.411", "O 0.672 -1.024 2.034", "C 1.805 3.217 -1.598", "N 1.588 1.808 -1.136", "C 1.739 0.872 -2.298", "C 2.603 1.464 -0.088", "C 0.209 1.679 -0.559", "O 0.754 1.403 3.028", "O -1.932 1.878 2.378", "O -1.080 -1.316 -2.063", "H -3.955 -0.598 -0.420", "H -2.189 -1.259 2.754", "H -3.317 -3.067 1.548", "H -0.104 -3.481 -3.122", "H -0.299 -1.314 1.266", "H 1.214 -1.747 0.478", "H 0.701 -1.697 2.728", "H 1.689 3.887 -0.738", "H 2.817 3.296 -2.011", "H 1.059 3.450 -2.367", "H 0.983 1.126 -3.049", "H 2.747 0.994 -2.710", "H 1.591 -0.151 -1.938", "H 3.602 1.554 -0.529", "H 2.421 0.437 0.247", "H 2.488 2.162 0.749", "H 0.061 0.649 -0.221", "H -0.518 1.931 -1.339", "H 0.122 2.372 0.285", "H 0.847 1.315 3.988", "H -1.934 -3.638 -0.161", "H -0.984 1.799 2.627", "H -2.209 0.941 2.235", "H 0.743 0.454 2.676", "H -1.791 -0.850 -1.573"], "the products' complex": ["O 0.713 -1.485 1.976", "B -0.757 -1.326 2.151", "O -1.509 -2.452 1.590", "O -1.023 -1.232 3.599", "O -1.153 -0.090 1.427", "Si 0.213 -2.085 -1.672", "O 1.437 -1.773 -0.598", "O -0.279 -0.673 -2.391", "O -0.973 -2.910 -1.013", "O -3.495 -2.192 -1.328", "C 2.528 3.746 -0.353", "N 1.909 2.382 -0.349", "C 2.130 1.735 0.985", "C 2.539 1.542 -1.420", "C 0.437 2.498 -0.607", "O -2.392 0.343 -0.951", "O 0.970 -2.818 -2.966", "O -4.150 -2.220 1.459", "H 1.024 -2.255 2.472", "H -1.283 -2.604 0.632", "H -1.977 -1.220 3.761", "H 1.169 -1.667 0.355", "H -1.024 -0.222 -1.925", "H -2.538 -2.500 -1.247", "H -0.616 0.664 1.707", "H 2.362 4.200 -1.336", "H 2.053 4.347 0.432", "H 3.602 3.641 -0.156", "H 1.673 2.366 1.757", "H 1.662 0.745 0.976", "H 3.210 1.646 1.153", "H 2.084 0.546 -1.391", "H 2.355 2.022 -2.389", "H 3.615 1.479 -1.222", "H 0.292 2.983 -1.580", "H -0.009 3.102 0.192", "H 0.006 1.493 -0.614", "H -3.849 -2.268 -0.417", "H -1.969 0.193 -0.066", "H -4.376 -1.302 1.668", "H 1.457 -3.629 -2.764", "H -2.916 -0.477 -1.109", "H -3.154 -2.273 1.573"]}, "run_times": ["search by a learned potential (OrbMol-v2) plus a model of solvation (43 atoms): 1,540 s on 32 vCPUs (AMD EPYC).", "convergence of saddles, with the descents to their ends, by B3LYP-D4 in C-PCM water, in PySCF, 2 runs (43 atoms): 2,649 to 2,731 s each on 16 vCPUs (AMD EPYC).", "relaxation of the lowest candidates by B3LYP-D4 in C-PCM water, in PySCF, 3 runs (43 atoms): 1,008 to 1,473 s each on 16 vCPUs (AMD EPYC).", "vibrations by B3LYP-D4 in C-PCM water, in PySCF, 10 runs (43 atoms): 937 to 2,504 s each on 32 vCPUs (AMD EPYC, Intel Xeon).", "search by a learned potential (OrbMol-v2) plus a model of solvation, 2 runs (15 to 28 atoms): 170 to 2,044 s each on 16 vCPUs (AMD EPYC).", "relaxation of the lowest candidates by B3LYP-D4 in C-PCM water, in PySCF, 4 runs (3 to 15 atoms): 17 to 198 s each on 4 vCPUs (AMD EPYC, Intel Xeon).", "vibrations by B3LYP-D4 in C-PCM water, in PySCF, 2 runs (15 to 28 atoms): 179 to 659 s each on 16 vCPUs (AMD EPYC).", "relaxation of the lowest candidates by B3LYP-D4 in C-PCM water, in PySCF (28 atoms): 419 s on 8 vCPUs (AMD EPYC).", "search by a learned potential (OrbMol-v2) plus a model of solvation, 3 runs (3 to 9 atoms): 10 to 208 s each on 4 vCPUs (AMD EPYC).", "vibrations by B3LYP-D4 in C-PCM water, in PySCF, 3 runs (3 to 9 atoms): 7 to 102 s each on 4 vCPUs (AMD EPYC).", "def2-TZVPD single points in PySCF, in four functionals in SMD water, and in ωB97M-V also in C-PCM and a vacuum, 5 runs (43 atoms): 1,343 to 1,738 s each on 16 vCPUs (AMD EPYC, Intel Xeon).", "def2-TZVPD single points in PySCF, in four functionals in SMD water, and in ωB97M-V also in C-PCM and a vacuum, 5 runs (3 to 28 atoms): 18 to 758 s each on 4 vCPUs (AMD EPYC, Intel Xeon)."]}